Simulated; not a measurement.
{"formula": "LiGe", "space_group": "I4_1/amd", "property": "electric field gradients and quadrupole couplings", "method": {"name": "r²SCAN", "program": "dft", "known_error": "In our tests on 74 crystals, 83 quadrupole couplings of various elements lay typically 10% from the measured ones, and within 25% four times in five, though small ones can be far off."}, "notes": ["The gradients are for atoms at rest. Vzz is the tensor's principal value of largest size. A coupling is the size of eQVzz/h, for the isotope's tabulated quadrupole moment Q (Stone, IAEA, INDC(NDS)-0833, 2021). A site's number counts its element's sites in the structure's order.", "The remaining notes are on the crystal's structure and ground state.", "A real form can lie above another if it is made at high pressure or temperature. DFT can also misrank two forms, as r²SCAN puts rutile above anatase, and hcp Co above bcc."], "caution": "Some of these results are doubtful; see the notes after them.", "values": {"sites": {"Li1": {"Vzz_1e21_V_per_m2": -0.06, "asymmetry": 0.0, "Vzz_axis": "along c", "isotope": "7Li", "quadrupole_coupling_size_MHz": 0.059, "highest_NQR_line_MHz": 0.029}, "Li2": {"Vzz_1e21_V_per_m2": 0.04}, "Ge1": {"Vzz_1e21_V_per_m2": 1.55, "asymmetry": 0.0, "isotope": "73Ge", "quadrupole_coupling_size_MHz": 7.34, "highest_NQR_line_MHz": 1.22}, "Ge2": {"Vzz_1e21_V_per_m2": -12.3, "asymmetry": 0.28, "isotope": "73Ge", "quadrupole_coupling_size_MHz": 58.1, "highest_NQR_line_MHz": 9.62}}}, "structure": {"origin_choice": 2, "cell": {"a": 4.029, "c": 23.198}, "sites": [["Li", "4a", 0, 0.75, 0.125], ["Li", "8e", 0, 0.25, 0.0373], ["Ge", "4b", 0, 0.25, 0.375], ["Ge", "8e", 0, 0.25, 0.2009]], "relaxed_in": "r²SCAN", "starting_structure": "a calculated one from the Materials Project"}, "ground_state": {"method": "r²SCAN", "program": "dft", "energy_above_hull_meV_per_atom": 34, "magnetic_order": "none"}, "notes_on_the_results": {"notes": ["At Ge1 and Ge2, a coarser mesh of k-points may change the gradient by up to a quarter, or by 0.04 × 10²¹ V/m² where it is small.", "At Li2 the asymmetry comes out as 0.75, with Vzz along c, and 7Li's coupling and highest NQR line as 0.034 and 0.018 MHz. Only Vzz is given as a value, and it shows only that the gradient is near zero, since in a metal so small a one may be mostly the k-mesh's noise.", "The remaining notes are on the crystal's structure and ground state.", "The crystal lies 34 meV per atom above another structure of this formula, a measured one (COD 4030886) in space group I4_1/a."]}, "run_times": {"this_property": ["r²SCAN single point with electric field gradients (12 atoms, 1,024 k-points): 7 s on 16 vCPUs (AMD EPYC).", "r²SCAN single point with electric field gradients (12 atoms, 576 k-points): 11 s on 4 vCPUs (AMD EPYC).", "Together these used 2.6 vCPU-minutes."]}}